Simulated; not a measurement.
{"formula": "ThAu2In", "space_group": "Fm-3m", "property": "relaxed structure and formation energy", "method": {"name": "r²SCAN", "program": "our DFT code", "known_error": "On alloys and other crystals with few anions or none in our tests, it missed measured formation enthalpies by 0.05 eV per atom and volumes by 1.5% on average. Its competing phases and elements may have used one too. Put on one zero, their energies agreed within 0.13 meV per atom in nine of ten, but about one magnetic run in fifty ended in another state."}, "notes": ["A learned potential took the relaxation's first steps, and DFT finished it. No distortion of lower symmetry was looked for, except any that an order of spins or orbitals brings, so the crystal may be unstable against one.", "The values with spin–orbit coupling rest on a further run, with no atom moved. All the others leave it out. In our tests on ThN and ThTe, the coupling raised the formation energy by 0.01 eV per atom in our DFT code, but by 0.06 and 0.03 in VASP.", "The hull is built from a list of measured and predicted phases of these elements, in the same method. Most of those were relaxed by a learned potential and then loosely by DFT, which in a few left the potential's cell as it was.", "In our tests the cohesive energies of 22 transition metals missed by 0.4 eV per atom on average, and a compound carries its elements' errors in proportion.", "In our tests the cohesive energies of Th to Cm missed by up to 1 eV per atom.", "The states at the Fermi level are averaged over about 0.1 eV.", "The formation energy is relative to fcc Th, fcc Au and tetragonal In.", "Our list of phases has no other structure of this formula, so none was compared.", "Thorium has no stable isotope, so this crystal is radioactive."], "structure": {"cell": {"a": 7.145}, "sites": [["Th", "4a", 0, 0, 0], ["Au", "8c", 0.25, 0.25, 0.25], ["In", "4b", 0.5, 0.5, 0.5]], "relaxed_in": "r²SCAN", "before_relaxation": {"source": "a measured one from the Crystallography Open Database", "space_group": "Fm-3m", "cell": {"a": 7.07}, "sites": [["Th", "4a", 0, 0, 0], ["Au", "8c", 0.25, 0.25, 0.25], ["In", "4b", 0.5, 0.5, 0.5]]}}, "values": {"formation_energy_eV_per_atom": -0.698, "energy_above_hull_meV_per_atom": 0, "cohesive_energy_eV_per_atom": 4.49, "band_gap_eV": 0.0, "states_at_fermi_level_per_eV_per_atom": 0.48, "unenhanced_sommerfeld_coefficient_mJ_per_K2_per_mol_of_atoms": 1.12, "density_g_per_cm3": 13.49, "volume_Å3_per_atom": 22.8, "magnetic_order": "none", "formation_energy_with_spin_orbit_eV_per_atom": -0.708, "band_gap_with_spin_orbit_eV": 0.0, "states_at_fermi_level_with_spin_orbit_per_eV_per_atom": 0.48, "dimensions_of_bonding": 3, "is_polar": false, "nearest_neighbours_Å": {"Au–In": 3.09, "Th–Au": 3.09}, "neighbours": {"Th": "8 Au at 3.09 Å and 6 In at 3.57 Å", "Au": "4 In at 3.09 Å, 4 Th at 3.09 Å and 6 Au at 3.57 Å", "In": "8 Au at 3.09 Å and 6 Th at 3.57 Å"}, "lowest_mixture_of_other_formulas": [{"formula": "ThAuIn", "space_group": "F-43m", "share_of_atoms": 0.511, "formation_energy_eV_per_atom": -0.731, "structure_is_from": "Alexandria"}, {"formula": "Th14Au51", "space_group": "P-6", "share_of_atoms": 0.369, "formation_energy_eV_per_atom": -0.667, "structure_is_from": "the Materials Project"}, {"formula": "AuIn2", "space_group": "Fm-3m", "share_of_atoms": 0.119, "formation_energy_eV_per_atom": -0.312, "structure_is_from": "the Materials Project"}], "energy_above_that_mixture_meV_per_atom": -40}, "measured": ["Measured at an unlisted temperature: a = 7.070 Å (Besnus et al., Journal of the Less Common Metals, 1988; COD 1510431). The relaxed volume is 3.2% larger.", "Measured: volume 22.09 Å³/atom (diffraction)."], "notes_on_the_results": {"notes": ["The relaxed crystal is itself among the listed phases, one from the Materials Project, and the Materials Project or the COD lists a sample in its space group.", "No lower state came from starting with parallel or opposed spins."]}, "run_times": {"relaxation_and_ground_state": ["Our DFT code, r²SCAN single point, 9 runs: from 4 s (4 atoms, 432 k-points, light settings) to 12 s (8 atoms, 216 k-points, spin-polarised, light settings) on 4 vCPUs (AMD EPYC), summing to 61 s.", "Our DFT code, r²SCAN relaxation, 2 runs (4 atoms, 2 steps): 6 s (432 k-points) and 10 s (13×13×13 k-mesh) on 4 vCPUs (AMD EPYC).", "Our DFT code, r²SCAN single point with band energies (4 atoms, 8×8×8 k-mesh, bands at 96 k-points): 8 s on 4 vCPUs (AMD EPYC).", "Our DFT code, r²SCAN single point with density of states (4 atoms, 12×12×12 k-mesh): 9 s on 4 vCPUs (AMD EPYC).", "Our DFT code, r²SCAN+SOC single point with density of states (4 atoms, 12×12×12 k-mesh): 9 s on 16 vCPUs (AMD EPYC).", "Together these used 8.7 vCPU-minutes."]}}